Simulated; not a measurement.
{"formula": "UIr2Si2", "space_group": "I4/mmm", "property": "relaxed structure and formation energy", "method": {"name": "r²SCAN", "program": "dft", "known_error": "On compounds of Pa to Cm in our tests, with or without rVV10, it missed over 50 measured formation enthalpies by 0.07 to 0.08 eV per atom and 147 volumes by 2.2% on average."}, "notes": ["A learned potential took the relaxation's first steps, and DFT finished it. No distortion of lower symmetry was looked for, except any that an order of spins or orbitals brings, so the crystal may be unstable against one.", "The values with spin–orbit coupling rest on a further run, with no atom moved and the spins started along c. All the others leave it out. With Pa to Cm we haven't tested the coupling's effect on the formation energy, which can differ much between functionals.", "The hull is built from a list of measured and predicted phases of these elements, in the same method. Most of those were relaxed by a learned potential and then loosely by DFT, which in a few left the potential's cell as it was.", "In our tests the cohesive energies of 22 transition metals missed by 0.4 eV per atom on average, and a compound carries its elements' errors in proportion.", "In our tests the cohesive energies of Th to Cm missed by up to 1 eV per atom.", "The states at the Fermi level are averaged over about 0.1 eV.", "The formation energy is relative to α-U, fcc Ir and diamond Si.", "A partly filled 5f shell has several states in r²SCAN, and a calculation can end in one that is up to 0.1 eV per atom above the lowest, with another gap and another ranking of the magnetic orders. In our tests, r²SCAN's volumes for metals with moments on uranium ran from 4% too small to 7% too large.", "The moments on uranium are the spins alone, without the orbital moment, which opposes the spin and is usually as large or larger. The real moments on uranium, and their order, may be quite different, and in many such metals they vanish.", "Uranium has no stable isotope, so this crystal is radioactive.", "DFT can miss strong correlation in the 5f bands of uranium, so the real states at the Fermi level may be quite different.", "r²SCAN can give a metal moments that are too large, or that the real one lacks, and can choose the wrong order."], "structure": {"cell": {"a": 4.065, "c": 9.998}, "sites": [["U", "2a", 0, 0, 0], ["Ir", "4d", 0, 0.5, 0.25], ["Si", "4e", 0, 0, 0.3803]], "relaxed_in": "r²SCAN", "before_relaxation": {"source": "a calculated one from the Materials Project", "space_group": "I4/mmm", "cell": {"a": 4.041, "c": 9.881}, "sites": [["U", "2a", 0, 0, 0], ["Ir", "4d", 0, 0.5, 0.25], ["Si", "4e", 0, 0, 0.3813]]}}, "values": {"formation_energy_eV_per_atom": -0.976, "energy_above_hull_meV_per_atom": 0, "cohesive_energy_eV_per_atom": 6.79, "band_gap_eV": 0.0, "states_at_fermi_level_per_eV_per_atom": 0.38, "unenhanced_sommerfeld_coefficient_mJ_per_K2_per_mol_of_atoms": 0.89, "density_g_per_cm3": 13.64, "volume_Å3_per_atom": 16.52, "magnetic_order": "antiferromagnetic", "kind_of_order_is_decided_in_this_method": true, "net_moment_μB_per_formula_unit": 0.0, "formation_energy_with_spin_orbit_eV_per_atom": -0.974, "band_gap_with_spin_orbit_eV": 0.0, "states_at_fermi_level_with_spin_orbit_per_eV_per_atom": 0.39, "dimensions_of_bonding": 3, "is_polar": false, "nearest_neighbours_Å": {"Si–Si": 2.39, "Ir–Si": 2.41, "U–Si": 3.11}, "neighbours": {"U": "8 Si at 3.11 Å and 8 Ir at 3.22 Å", "Ir": "4 Si at 2.41 Å, 4 Ir at 2.87 Å and 4 U at 3.22 Å", "Si": "1 Si at 2.39 Å, 4 Ir at 2.41 Å and 4 U at 3.11 Å"}, "lowest_mixture_of_other_formulas": [{"formula": "UIr3Si2", "space_group": "C2/m", "share_of_atoms": 0.436, "formation_energy_eV_per_atom": -0.88, "structure_is_from": "Alexandria"}, {"formula": "U2Ir3Si5", "space_group": "Ibam", "share_of_atoms": 0.364, "formation_energy_eV_per_atom": -0.859, "structure_is_by_analogy": true}, {"formula": "U3Ir4Si4", "space_group": "Immm", "share_of_atoms": 0.2, "formation_energy_eV_per_atom": -0.911, "structure_is_from": "Alexandria"}], "energy_above_that_mixture_meV_per_atom": -98}, "measured": ["Measured on UIr2Si2 (CaBe2Ge2 type, P4/nmm): Sommerfeld coefficient 21 mJ/(K²·mol of atoms).", "Measured on UIr2Si2 (CaBe2Ge2 type, P4/nmm): band gap 0 eV (a metal, no gap).", "Measured on USi2Ir2 (P4/nmm): volume 16.25 Å³/atom (diffraction)."], "notes_on_the_results": {"notes": ["Another structure of this formula, a measured one (COD 1522122) in space group P4/nmm, lies 17 meV per atom above the crystal.", "The relaxed crystal is itself among the listed phases, one from the Materials Project, and the Materials Project or the COD lists a sample in its space group."]}, "run_times": {"relaxation_and_ground_state": ["r²SCAN single point, 8 runs: from 8 s (5 atoms, 128 k-points, spin-polarised) to 4.0 min (10 atoms, 576 k-points, spin-polarised) on 4 vCPUs, summing to 7.0 min.", "r²SCAN single point (10 atoms, 288 k-points, spin-polarised, light settings): 19 s on 16 vCPUs (AMD EPYC).", "r²SCAN relaxation (5 atoms, 512 k-points, spin-polarised, 6 steps): 1.7 min on 4 vCPUs (Intel Xeon 6975P-C).", "r²SCAN relaxation (10 atoms, 256 k-points, spin-polarised, 6 steps): 33 s on 16 vCPUs (AMD EPYC).", "r²SCAN single point with band energies (10 atoms, 576 k-points, bands at 148 k-points, spin-polarised): 45 s on 16 vCPUs (Intel Xeon).", "r²SCAN single point with density of states (10 atoms, 147 k-points, 1,176-point k-mesh for the density of states, spin-polarised): 11 s on 16 vCPUs (AMD EPYC).", "r²SCAN+SOC single point with density of states (10 atoms, 147 k-points, 1,176-point k-mesh for the density of states): 70 s on 16 vCPUs (AMD EPYC).", "Together these used 82 vCPU-minutes."]}}